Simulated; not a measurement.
{"formula": "AlTaO4", "space_group": "Pnc2", "property": "effective masses", "method": {"name": "r²SCAN without spin–orbit coupling or phonons, as the bare bands' conductivity masses, averaged over each edge's carriers at 300 K", "program": "The DFT code and BoltzTraP2 26.3.1"}, "notes": ["A carrier's mass is the harmonic mean over directions.", "The distance to the next band is the least at one k-point, among the states within 0.1 eV of the edge.", "Spin–orbit coupling on its heavy atoms can change the masses markedly.", "Coordinates of k are in the reciprocal axes of the conventional cell.", "The remaining notes are on the crystal's structure and ground state.", "In a wide-gap oxide of Ti, V, Nb, Ta, Mo or W, the gap in r²SCAN is typically 0 to 15% below the measured edge of absorption, by our tests."], "caution": "Some of these results are doubtful; see the notes after them.", "values": {"electron_mass_mₑ": 4.3, "electron_masses_by_direction_mₑ": {"along c": 3.0, "along a": 4.5, "along b": 6.8}, "electron_density_of_states_mass_mₑ": 10, "effective_density_of_conduction_states_at_300_K_per_cm3": 8e+20, "conduction_bottom_at": "near k = (0.5, 0.21, 0)", "distance_to_the_next_conduction_band_eV": 0.0, "hole_mass_mₑ": 2.1, "hole_masses_by_direction_mₑ": {"along c": 0.96, "along a": 3.5, "along b": 7.6}, "hole_density_of_states_mass_mₑ": 2.9, "effective_density_of_valence_states_at_300_K_per_cm3": 1.2e+20, "valence_top_at": "Γ", "distance_to_the_next_valence_band_eV": 0.27}, "structure": {"cell": {"a": 4.836, "b": 4.583, "c": 5.467}, "sites": [["Al", "2a", 0, 0, 0], ["Ta", "2b", 0.5, 0, 0.3481], ["O", "4c", 0.1715, 0.2343, 0.271], ["O", "4c", 0.3202, 0.7166, 0.5442]], "relaxed_in": "r²SCAN", "starting_structure": "a calculated one from the Alexandria database"}, "ground_state": {"method": "r²SCAN", "program": "dft", "energy_above_hull_meV_per_atom": 40, "magnetic_order": "none"}, "notes_on_the_results": {"notes": ["The remaining notes are on the crystal's structure and ground state.", "The crystal lies 40 meV per atom above another structure of this formula, a measured one (COD 9004254) in space group Pbcn."], "on_the_method": {"known_error": "We have no test on bands as narrow as its electrons', whose masses depend strongly on the functional, and whose real carriers often hop as small polarons, while in our tests the holes' masses of nine semiconductors were 13% off HSE06's."}}, "run_times": {"this_property": ["r²SCAN single point with band energies, 2 runs (12 atoms, 96 k-points): 6 s (bands at 1 k-point) and 10 s (bands at 84 k-points) on 4 vCPUs (AMD EPYC).", "r²SCAN single point with band energies, 4 runs (12 atoms, 96 k-points): from 9 s (bands at 257 k-points) to 12 s (bands at 320 k-points) on 16 vCPUs (AMD EPYC), summing to 42 s.", "BoltzTraP2, band interpolation and Boltzmann transport (12 atoms, 7 bands, 588 irreducible k-points): 9 s on 4 vCPUs (Intel Xeon).", "Together these used 13 vCPU-minutes."]}}